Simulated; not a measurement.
{"formula": "Ca6RuSb2", "space_group": "P-62m", "property": "Mössbauer parameters", "of": {"nucleus": "121Sb"}, "method": {"name": "r²SCAN+rVV10", "program": "dft", "known_error": "In our tests its isomer shifts missed 16 measured ones by 0.5 mm/s on average, and its quadrupole couplings missed 83 measured ones of various elements, three of them Sb's, by 10% in the median."}, "notes": ["The parameters are for atoms at rest. Velocities are for the γ ray of 37.13 keV. The coupling is eQVzz, for the ground level's tabulated quadrupole moment Q of −543 mb (Stone, IAEA, INDC(NDS)-0833, 2021).", "The hyperfine field rests on the calculated magnetic order, leaves out its orbital and dipolar parts, and isn't given as a value. At Sb in Pd₂MnSb it was 15% too large (Phys. Rev. C 13, OSTI 7362589).", "The isomer shift is against InSb, from the density at the nucleus by a straight line that is fitted to the measured shifts of 16 sites. In our tests that line put InSb itself at +0.47 mm/s, and not at zero. How well it ranks similar crystals hasn't been tested.", "Spin–orbit coupling is left out, which can move the gradients at and beside Sb. In our tests it moved some heavy elements' by next to nothing, and Bi's in Bi₂Se₃ by over half.", "The gradients are those of the magnetic state, whose order, uneven filling of the orbitals or slight distortion can give a site a gradient or an asymmetry that the structure's symmetry forbids.", "The remaining notes are on the crystal's structure and ground state.", "The magnetic orders were compared without spin–orbit coupling, which is strong on Ru, and can change which is lowest.", "r²SCAN+rVV10 can give a metal moments that are too large, or that the real one lacks, and can choose the wrong order."], "structure": {"cell": {"a": 8.199, "c": 4.437}, "sites": [["Ca", "3f", 0.4072, 0, 0], ["Ca", "3g", 0.7601, 0, 0.5], ["Ru", "1a", 0, 0, 0], ["Sb", "2d", "1/3", "2/3", 0.5]], "relaxed_in": "r²SCAN+rVV10", "starting_structure": "a calculated one from the Alexandria database"}, "values": {"sites": {"Sb": {"isomer_shift_mm_per_s": 1.48, "quadrupole_coupling_mm_per_s": 1.23, "Vzz_1e21_V_per_m2": -2.8, "asymmetry": 0, "Vzz_axis": "along c", "contact_hyperfine_field_T": null}}}, "ground_state": {"method": "r²SCAN+rVV10", "program": "dft", "energy_above_hull_meV_per_atom": 79, "magnetic_order": "antiferromagnetic"}, "notes_on_the_results": {"notes": ["At Sb the calculation gives a contact hyperfine field of zero.", "By Löwdin's projections, Sb's valence shell holds 1.57 s and 4.26 p electrons, of which the p orbital along the axis of Vzz holds 1.44 electrons, and the two across it 1.41 each on average. These counts move charge from anions to cations, so they compare only between sites with like neighbours, and to about 0.03 electron. In our tests an imbalance of under 0.2 electron followed the gradient poorly. In a few test crystals an s electron was worth about −19 mm/s of shift, and a p electron +1."]}, "run_times": {"this_property": ["r²SCAN+rVV10 single point with electric field gradients, 2 runs (18 atoms, spin-polarised): 1.9 min (6×6×6 k-mesh) and 2.3 min (448 k-points) on 16 vCPUs (AMD EPYC).", "r²SCAN+rVV10 single point (18 atoms, 6×6×6 k-mesh, spin-polarised): 2.3 min on 16 vCPUs (AMD EPYC).", "Together these used 1.7 vCPU-hours."]}}